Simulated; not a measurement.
{"formula": "La12SnGe5", "space_group": "Immm", "property": "Mössbauer parameters", "of": {"nucleus": "119Sn"}, "method": {"name": "r²SCAN", "program": "dft", "known_error": "In our tests its isomer shifts missed 27 measured ones by 0.12 mm/s on average, and its splittings were typically a quarter off, and too large for tin(II)."}, "notes": ["The parameters are for atoms at rest. Velocities are for the γ ray of 23.87 keV. The splitting has the sign of eQVzz, for the excited level's tabulated quadrupole moment Q of −132 mb (Stone, IAEA, INDC(NDS)-0833, 2021).", "The hyperfine field rests on the calculated magnetic order, leaves out its orbital and dipolar parts, and isn't given as a value. At Sb in Pd₂MnSb it was 15% too large (Phys. Rev. C 13, OSTI 7362589).", "The isomer shift is against CaSnO₃ or SnO₂, from the density at the nucleus by a straight line that is fitted to the measured shifts of 27 sites. How well it ranks similar crystals hasn't been tested.", "Spin–orbit coupling is left out, which can move the gradients at and beside Sn. In our tests it moved some heavy elements' by next to nothing, and Bi's in Bi₂Se₃ by over half.", "The gradients are those of the magnetic state, whose order, uneven filling of the orbitals or slight distortion can give a site a gradient or an asymmetry that the structure's symmetry forbids.", "The remaining notes are on the crystal's structure and ground state.", "r²SCAN can give a metal moments that are too large, or that the real one lacks, and can choose the wrong order."], "caution": "The crystal's structure or ground state is in some doubt; see the notes after the results.", "values": {"sites": {"Sn": {"isomer_shift_mm_per_s": 1.8, "quadrupole_splitting_mm_per_s": -0.82, "Vzz_1e21_V_per_m2": 9.61, "asymmetry": 0.38, "Vzz_axis": "along b", "contact_hyperfine_field_T": null}}}, "structure": {"cell": {"a": 9.87, "b": 10.283, "c": 11.072}, "sites": [["La", "8l", 0, 0.1957, 0.2669], ["La", "8m", 0.2901, 0, 0.1793], ["La", "8n", 0.2327, 0.3159, 0], ["Sn", "2a", 0, 0, 0], ["Ge", "2c", 0.5, 0.5, 0], ["Ge", "4h", 0, 0.3746, 0.5], ["Ge", "4j", 0.5, 0, 0.3853]], "relaxed_in": "r²SCAN", "starting_structure": "a calculated one from the Alexandria database"}, "ground_state": {"method": "r²SCAN", "program": "dft", "energy_above_hull_meV_per_atom": 75, "magnetic_order": "antiferromagnetic", "kind_of_order_is_decided_in_this_method": false}, "notes_on_the_results": {"notes": ["At Sn the calculation gives a contact hyperfine field of size 11.0 T.", "By Löwdin's projections, Sn's valence shell holds 1.41 s and 3.20 p electrons, of which the p orbital along the axis of Vzz holds 1.04 electrons, and the two across it 1.08 each on average. These counts move charge from anions to cations, so they compare only between sites with like neighbours, and to about 0.03 electron. In our tests an imbalance of under 0.2 electron followed the gradient poorly. In a few test crystals an s electron was worth about +3.6 mm/s of shift, and a p electron −0.4.", "The remaining notes are on the crystal's structure and ground state.", "The magnetic order is undecided, since the lowest states are too close to rank with confidence.", "In its magnetic order, a distortion shifts atoms by up to 0.01 Å, which is averaged out in the structure that is given."]}, "run_times": {"this_property": ["r²SCAN single point with electric field gradients, 2 runs (36 atoms, spin-polarised): 1.9 min (48 k-points) and 3.7 min (96 k-points) on 16 vCPUs (AMD EPYC).", "r²SCAN single point (36 atoms, 96 k-points, spin-polarised): 5.4 min on 16 vCPUs (AMD EPYC).", "Together these used 2.9 vCPU-hours."]}}